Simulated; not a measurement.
{"formula": "Cs2SrVCl6", "space_group": "Fm-3m", "property": "refractive index and optical absorption", "method": {"name": "r²SCAN+U+rVV10 by independent particles, moved to HSE06's gap, without excitons, local fields, phonons or spin–orbit coupling", "program": "dft", "known_error": "We have no test on magnets, and in our tests on 54 other crystals with direct gaps over 1.2 eV, it missed the refractive index measured below the gap by 3% on average."}, "notes": ["In a magnet one shift for all transitions is crude, and those within an ion's own shell, which colour many such crystals, are missing. Its magnetic order, with its orbitals, has less symmetry than the given structure, and so adds to any difference between polarisations. Domains, or warmth, would average that part out.", "The onsets share the error of HSE06's gap. In our tests on 44 magnetic insulators of 3d metals, HSE06 missed the measured gap, mostly an edge of absorption, by 0.7 eV on average, and was usually too wide.", "The remaining notes are on the crystal's structure and ground state.", "In our tests on five chlorides and bromides, the gap in r²SCAN with a U was up to 1.5 eV too narrow.", "r²SCAN+U+rVV10 can choose the wrong magnetic order, or give one to a crystal that really has none."], "caution": "Some of these results are doubtful; see the notes after them.", "structure": {"cell": {"a": 10.602}, "sites": [["Cs", "8c", 0.25, 0.25, 0.25], ["Sr", "4a", 0, 0, 0], ["V", "4b", 0.5, 0.5, 0.5], ["Cl", "24e", 0.2652, 0, 0]], "relaxed_in": "r²SCAN+U+rVV10 (U = 1 eV on V)", "starting_structure": "a calculated one from the Alexandria database"}, "values": {"refractive_index_at_long_wavelengths": 1.7, "electronic_permittivity": 2.88, "refractive_index_at_589_nm": 1.72, "abbe_number": 46, "onset_of_direct_absorption_at_1_per_μm_eV": 5.27, "onset_above_band_gap_eV": 0.96, "onset_of_direct_absorption_at_10_per_μm_eV": 6.05, "direct_absorption_at_589_nm_per_μm": 0, "efficiency_of_an_ideal_solar_cell_0.5_μm_thick_by_direct_absorption_percent": 0.0}, "ground_state": {"method": "r²SCAN+U+rVV10", "program": "dft", "energy_above_hull_meV_per_atom": 22, "magnetic_order": "antiferromagnetic"}, "notes_on_the_results": {"notes": ["Every transition is moved up by 1.06 eV, which makes the least direct gap 4.31 eV, as in HSE06. That is also its band gap.", "The transition across r²SCAN+U+rVV10's least direct gap is forbidden or nearly so: its Kane energy 2|p|²/m is under 0.01 eV. The first transition at that point whose mean Kane energy is 1 eV or more lies 2.78 eV higher.", "Direct absorption that is under 1 per μm, but can still matter in a thick piece, begins at the least direct gap of 4.31 eV.", "The polarisations' onsets lie close together: their spread, from where one reaches 1 per μm to where all do, is 0.03 eV.", "Up to 11 eV, the mean ε₂, smoothed by 0.1 eV, has 5 peaks, of which the lowest in energy and the most prominent are 0.32 at 5.4 eV, 0.60 at 6.2 eV, 4.8 at 8.6 eV and 4.0 at 9.5 eV.", "The order of its spins splits polarisations that the given structure makes alike, so the spread of the onsets is unsure, and the birefringence may owe something to that order.", "The remaining notes are on the crystal's structure and ground state.", "The spins lie 7.5 Å or more apart and hardly couple, so they would be paramagnetic at all but the lowest temperatures."]}, "run_times": {"this_property": ["HSE06 single point with band energies (20 atoms, 8 k-points, bands at 4 k-points, spin-polarised): 59 s on 16 vCPUs (Intel Xeon).", "r²SCAN+U+rVV10 single point with independent-particle optics (20 atoms, 64 k-points, 208 bands, k·p interpolation between the k-points, spin-polarised): 56 s on 16 vCPUs (Intel Xeon).", "r²SCAN+U+rVV10 single point with independent-particle optics (20 atoms, 64 k-points, 1 k-point for the optics, 64 empty bands, spin-polarised): 52 s on 16 vCPUs (Intel Xeon).", "Together these used 45 vCPU-minutes."]}}